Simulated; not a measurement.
{"formula": "Fr2NaMoBr6", "space_group": "Fm-3m", "property": "orbital make-up of the electronic states", "method": {"name": "r²SCAN+U+rVV10 (U = 2.7 eV on Mo), with Löwdin's projections of the states", "program": "our DFT code", "known_error": "In our tests on eleven compounds of Cr to Ni, VASP's U, which acts on other orbitals than our DFT code's, gave the d states 1 to 9 points more of the valence edge, in one made the lowest empty state another band's, and moved the d states' centre up by up to 0.4 eV and the anion's p down by up to 0.6 in the five where those were compared, while another choice of orbitals often changes a share by 10 to 60% of itself."}, "notes": ["Our DFT code projects the states on free atoms' orbitals, made orthogonal by Löwdin's method, and our own script averages over energy, so counts and shares are approximate.", "A shell's centre is the mean energy of the middle 80% of its filled states, over all its element's atoms, and its marks are the means around their 10% and 90% points. Its count includes its share of the bonds, so a formally empty shell has one too.", "Energies are from the valence-band top, and states are counted down to −17 eV. A shell may have gaps between its marks, so its centre is a mean and needn't be a level. Weight in a distant band can pull a mark far out, and the centre too.", "The U lowers the filled states of the shell that it acts on and raises the empty ones, so these figures depend on its size.", "The shares of the highest filled and the lowest empty state are means over any states that are degenerate with them. Those within 0.3 eV can differ, since a flatter band nearby can outweigh that state.", "The rest of the states lies in shells that aren't named, such as most elements' outer s, or in no orbital, as between the atoms. Most metals' empty p shells aren't projected on, so their neighbours' counts and shares take in part of that weight.", "These states are calculated without spin–orbit coupling, which would split Br 4p.", "The remaining notes are on the crystal's structure and ground state.", "Nearly all the compounds of Fr from which the hull is built are copies of like elements' compounds, so a missing competing phase is likelier than usual.", "r²SCAN+U+rVV10 can choose the wrong magnetic order, or give one to a crystal that really has none."], "caution": "The crystal's structure or ground state is in some doubt; see the notes after the results.", "structure": {"cell": {"a": 10.996}, "sites": [["Fr", "8c", 0.25, 0.25, 0.25], ["Na", "4a", 0, 0, 0], ["Mo", "4b", 0.5, 0.5, 0.5], ["Br", "24e", 0.2615, 0, 0]], "relaxed_in": "r²SCAN+U+rVV10 (U = 2.7 eV on Mo)", "starting_structure": "a guess, made by putting other elements into another crystal's structure, with its cell estimated from like compounds, by learned potentials and a fit to DFT's volumes"}, "values": {"filled_shells": {"Mo 4d": {"electrons_per_atom": 4.6, "centre_eV": -2.44, "lower_mark_eV": null, "upper_mark_eV": -0.2}, "Br 4p": {"electrons_per_atom": 5.6, "centre_eV": -1.53, "lower_mark_eV": -3.2, "upper_mark_eV": -0.4}}, "shares_within_0.3_eV_of_the_valence_band_top_percent": {"Br 4p": 64, "Mo 4d": 33, "the rest": 3}, "shares_within_0.3_eV_of_the_conduction_band_bottom_percent": {"Mo 4d": 59, "Br 4p": 24, "the rest": 17}, "shares_of_the_highest_filled_state_percent": {"Br 4p": 64, "Mo 4d": 35, "the rest": 1}, "shares_of_the_lowest_empty_state_percent": {"Mo 4d": 60, "Br 4p": 19, "the rest": 22}}, "ground_state": {"method": "r²SCAN+U+rVV10", "program": "our DFT code", "energy_above_hull_meV_per_atom": 0, "magnetic_order": "antiferromagnetic"}, "notes_on_the_results": {"notes": ["Part of Mo 4d lies far down, among the s bands, which pull its lower mark down to −4.8 eV, so that isn't given as a value.", "The remaining notes are on the crystal's structure and ground state.", "The gap in r²SCAN+U+rVV10 may be too narrow, but a U on Mo or W can also open a gap in a crystal that is really a metal."]}, "run_times": {"this_property": ["Our DFT code, r²SCAN+U+rVV10 single point with density of states (20 atoms, 48 k-points, 245-point k-mesh for the density of states, spin-polarised): 35 s on 16 vCPUs (AMD EPYC)."]}}